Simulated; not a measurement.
{"step": "CH3N* → CH2N* + H*", "face": "ScSi(010)", "about": "Part of a network of reactions for the thermal atomic layer deposition of ScSi on itself. The slab was cut from the crystal at rev-vdW-DF2's lattice (a = 3.975, b = 9.870, c = 3.658 Å), and is 7.6 Å thick, with its lowest 50% of atoms held and Sc and Si outermost. In rev-vdW-DF2 it had the lowest surface energy of 26 endings of 9 low-index faces that aren't polar, each in its smallest cell, at chemical potentials midway between those of the film's equilibria with its two neighbouring solids. In rev-vdW-DF2's tests of this slab with Cl, CO and an adatom, a finer k-mesh than the energies' moved an energy of adsorption by up to 0.01 eV (0.6%), a wider cell (where the site was the same) by 0.007 eV (0.3%), and more held layers by 0.02 eV (1.1%), where the percentages are of those energies' mean size. Its low work function can bring the program's warning of density in the vacuum, but 7.5 Å more vacuum moved the energies of HN(CH₃)₂, CH₃ and Br by at most 0.001 eV (0.1% of their binding).", "method": "Plane-wave PAW DFT in our DFT code. rev-vdW-DF2 made the structures and vibrations, from starts that learned potentials proposed, and r²SCAN+rVV10, optB88-vdW and RPBE are single points on those structures. optB88-vdW is close kin to rev-vdW-DF2, so their agreement shows little, and RPBE has no dispersion, so it binds large fragments too weakly. A star marks what is adsorbed. Each fragment is alone in its cell on a clean face, where a film that grows is crowded and rough. Energies are electronic, with no zero-point energy unless they say so. The slab is Sc32Si32, with its lowest 32 atoms held, in a cell of 1.16 nm² by 25 Å, with a dipole correction. Its k-mesh is 2×2 shifted for structures and 3×3 for energies, which are extrapolated from a Gaussian smearing of 0.2 eV. Each energy had a search for lower electronic states. rev-vdW-DF2's also tested for a magnet, and the other methods have spin only where it found one. Wavenumbers are with the slab held still, so by the reduced mass the stretch of a bond to one of its atoms is too low, by up to about half where that atom is much the lighter. Reactants and products are each at their lowest found, and apart, from runs that aren't among those timed here. Atoms count as bonded within 1.22 times the sum of their covalent radii plus 0.1 Å, and hollows of different stacking aren't told apart.", "search": "The learned potential PET-MAD began 18 scans and 40 guesses with the bonds half made, and refined the lowest, which it also tried at 24 other places. Another learned potential climbed from 32 copies of the lowest tops. DFT tried 3 of the lowest paths, and a lower one may exist. Moves between sites and conformers are taken to be faster than the step. One calculator jumped between all these structures, which is the likely cause of any warning on its trajectory's energy.", "known_errors": ["Against 15 barriers of small molecules on Ru, Rh, Ir and NiAl, derived from measurements (three are those of functionals that match molecular beams, one of them RPBE), the mean absolute error was 0.41 eV (46% of the mean size) in rev-vdW-DF2, 0.50 (55%) in r²SCAN+rVV10, 0.35 (39%) in optB88-vdW and 0.16 (18%) in RPBE. On average rev-vdW-DF2 put the 7 from the gas 0.56 eV (77%) too low, the 5 splittings on the surface 0.29 eV (31%) too low and the 3 recombinations 0.28 eV (22%) too high. In rev-vdW-DF2, 29 differences between them of over 0.2 eV (0.87 on average) were 58% off, and 86% had the right sign. So rev-vdW-DF2 missed our pass mark (0.2 eV and 25%, with differences under 50% off and 85% right in sign). RPBE met it. Trends between faces are barely tested. No measured case had a halogen, a precursor or a large ligand, or was on Mo or a silicide.", "A random 162 steps were searched again on PET-MAD alone, about three times as hard and from another seed. In rev-vdW-DF2 its top was over 0.1 eV lower (about 14% of a typical barrier) in 24, and that much higher in 11. Only 10 of the lower ones were converged saddles that lead to the products, and those were at most 0.5 eV lower.", "As a test of the program alone, VASP made r²SCAN+rVV10 single points on the same structures for 1099 steps of smaller fragments without spin. Its barriers differed from our DFT code's by a mean 0.004 eV (0.6% of their mean size), and by at most 0.03."], "outcome": "The top is a saddle that was converged on DFT's forces, with a negative curvature along its mode. DFT relaxations from its two sides gave the structures before and after it. Those could stop at 0.05 eV/Å, so either may be a shelf and no true minimum.", "top_above_the_reactants_eV": {"rev-vdW-DF2": 0.71, "r²SCAN+rVV10": 0.77, "optB88-vdW": 0.71, "RPBE": 0.65, "range": "0.12 eV, 17% of their mean size (0.06 eV without RPBE)"}, "reaction_energy_eV": {"rev-vdW-DF2": -0.01, "r²SCAN+rVV10": -0.01, "optB88-vdW": -0.07, "RPBE": -0.14, "range": "0.13 eV, of values near zero (0.06 eV without RPBE)", "signs": "too near zero to tell"}, "rates": {"about": "By transition-state theory, at kT/h over the highest in free energy of the top and the two sides, with no tunnelling, diffusion or count of equivalent paths. Where two fragments meet, a constant is per site, and is to be multiplied by both coverages. The adsorbate's atoms vibrate harmonically on a rigid slab, with imaginary modes and those under 50 cm⁻¹ raised to that, which understates the entropy of what is loosely bound.", "°C": [200, 300, 400], "forward": {"rev-vdW-DF2_zero_point_change_to_the_top_eV": -0.2, "rev-vdW-DF2_prefactor_over_the_top_at_300_°C_per_s": "5.9e+12", "log10_rate_constant_per_s": {"rev-vdW-DF2": [7.3, 8.3, 9.0], "r²SCAN+rVV10": [6.7, 7.8, 8.6], "optB88-vdW": [7.2, 8.3, 9.0], "RPBE": [7.9, 8.8, 9.5], "range": [1.2, 1.0, 0.9], "range_without_RPBE": [0.6, 0.5, 0.4]}}, "backward": {"rev-vdW-DF2_zero_point_change_to_the_top_eV": -0.03, "rev-vdW-DF2_prefactor_over_the_top_at_300_°C_per_s": "4.4e+12", "log10_rate_constant_per_s": {"rev-vdW-DF2": [5.3, 6.6, 7.5], "r²SCAN+rVV10": [4.6, 6.0, 7.0], "optB88-vdW": [4.6, 6.0, 7.0], "RPBE": [4.5, 5.9, 7.0], "range": [0.8, 0.7, 0.5], "range_without_RPBE": [0.7, 0.6, 0.5]}}}, "in_rev-vdW-DF2": {"apart": {"CH3N*": "C to 1 Sc; H to 1 Sc; N to 2 Sc and 1 Si", "CH2N*": "C to 1 Sc; H to 1 Sc; N to 2 Sc", "H*": "H to 2 Sc"}, "along_the_path": {"before": {"eV_against_the_top_on_the_structures_mesh": -0.64, "parting_C1–H2_Å": 1.12, "bonded": "C to 1 Sc; H to 1 Sc; N to 2 Sc"}, "top": {"eV_against_the_top_on_the_structures_mesh": 0.0, "parting_C1–H2_Å": 1.69, "bonded": "C to 1 Sc; H to 1 Sc (×2); N to 2 Sc"}, "after": {"eV_against_the_top_on_the_structures_mesh": -0.29, "parting_C1–H2_Å": 2.8, "bonded": "C to 1 Sc; H to 2 Sc; H to 1 Sc; N to 2 Sc"}}, "at_the_top": {"bonds_to_the_slab_Å": {"C1–Sc(s)": [2.36], "H2–Sc(s)": [2.17], "H4–Sc(s)": [2.2], "N5–Sc(s)": [2.03, 2.32]}, "own_bonds_Å": {"C1–H3": 1.1, "C1–H4": 1.15, "C1–N5": 1.31}, "bader_charge_e": -1.31, "bader_charges_e": {"C1": 0.47, "H2": -0.36, "H3": 0.04, "H4": -0.08, "N5": -1.37}, "work_function_eV": {"clean": 2.93, "with_it": 3.17}, "d_band_centre_of_the_bonded_atoms_when_clean_eV": 1.38, "largest_move_of_a_slab_atom_Å": 0.35, "wavenumbers_cm-1": "756i 136 200 260 361 388 450 840 955 1030 1096 1356 1514 2447 2935", "structure_Å": "C1 0.00 0.00 2.35; H2 1.33 -0.32 1.37; H3 0.38 -0.50 3.25; H4 0.24 1.12 2.42; N5 -1.02 -0.42 1.65; Sc(s) 0.08 1.03 0.23; Sc(s) -2.18 -1.27 0.23"}}, "run_times": ["a search for a fragment's poses with the learned potential PET-MAD (69 atoms): 176 s on 16 vCPUs (AMD EPYC).", "a search for a step's saddles with the learned potential PET-MAD (69 atoms): 554 s on 16 vCPUs (Intel Xeon).", "rev-vdW-DF2 search for a saddle and its ends in our DFT code, with the learned potential PET-MAD choosing the steps (69 atoms): 940 s on 16 vCPUs (Intel Xeon).", "rev-vdW-DF2 relaxation of a slab in our DFT code (64 atoms): 66 s on 16 vCPUs (Intel Xeon).", "rev-vdW-DF2 single point on a slab in our DFT code, with a search for lower electronic states, 3 runs (64 to 69 atoms): 26 to 287 s each on 16 vCPUs (AMD EPYC, Intel Xeon).", "r²SCAN+rVV10 single point on a slab in our DFT code, with a search for lower electronic states, 2 runs (64 to 69 atoms): 99 to 102 s each on 16 vCPUs (AMD EPYC).", "optB88-vdW single point on a slab in our DFT code, with a search for lower electronic states, 2 runs (64 to 69 atoms): 34 to 74 s each on 16 vCPUs (AMD EPYC).", "RPBE single point on a slab in our DFT code, with a search for lower electronic states, 2 runs (64 to 69 atoms): 32 to 48 s each on 16 vCPUs (AMD EPYC, Intel Xeon).", "searches for saddles and their ends with a learned potential, and not DFT (69 atoms): 20 s on one shared H100.", "rev-vdW-DF2 force constants of an adsorbate by finite differences in our DFT code (69 atoms): 1,162 s on 16 vCPUs (Intel Xeon)."]}